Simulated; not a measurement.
{"formula": "Sr4SbAsO", "space_group": "I4mm", "property": "point defect", "of": {"defect": "Ho on Sr's site", "site": ["Sr", "4b", 0, 0.5, 0.1608]}, "method": {"name": "r²SCAN+rVV10 supercell at one k-point, searched from several starting structures in PBEsol, relaxed in VASP, given its energies by single points in our DFT code, corrected for its size, and set against HSE06's band edges, with the 4f electrons of Ho held in the core, as many as Ho³⁺ has", "program": "VASP 6.6.1 for the supercells' structures, with our DFT code for their energies, our DFT code for the band edges and the permittivity, and pydefect 0.10.1 for the correction", "known_error": "This sort of defect wasn't checked systematically, but donors' levels deeper than 0.1 eV were 0.4 eV from measured ones on average, and anion vacancies' 0.6 eV; any level at which the 4f shell of Ho gains or loses an electron is missing, and so is any charge that needs one; formation energies were 0.5 eV off for Schottky and Frenkel pairs, nearly all in halides, and a like calculation of neutral oxygen vacancies was 0.8 eV off. All those tests but the oxygen vacancies' had VASP's energies for the supercells, and not our DFT code's. The cells weren't relaxed again in our DFT code, which would usually change the energies only slightly."}, "notes": ["Charges from +1 to −3 were calculated, in a supercell of 56 atoms whose images lie 9.7 Å apart. There, at one mean-value k-point, away from Γ, VASP relaxed 19 defect structures with PBEsol, and then, with r²SCAN+rVV10, the best at each charge that the defect held. A relaxation stops, often at its first step in the second functional, once it is predicted to gain under 4 meV more in the first or 8 meV in the second, and that gain is counted. One that runs out of steps may have up to 50 meV left. The size correction (after Kumagai and Oba) uses a static permittivity of 14 to 21 by axis. Of three sites it is on the one that is lowest at a charge of +1, by 0.72 and 1.25 eV in PBEsol. Its other charges were started only there, and on another site its levels may differ.", "Only the nearest neighbours are listed, so longer bonds may be left out.", "The remaining notes are on the crystal's structure and ground state.", "The gap in r²SCAN+rVV10 is typically 20 to 30% too narrow, by our tests.", "With spin–orbit coupling a gap in r²SCAN+rVV10 is usually too narrow, so it needn't be nearer the real one than the gap without."], "caution": "Some of these results are doubtful; see the notes after them.", "values": {"host_band_gap_eV": 1.74, "stable_charges": [1, 0], "further_charges_may_be_stable": true, "transition_levels": [{"charges": "+1/0", "above_valence_band_eV": 1.73, "below_conduction_band_eV": 0.01, "kind": "shallow donor"}], "formation_energy_with_fermi_level_at_valence_band_top_eV": {"+1": -0.81, "0": 0.92}, "formation_energy_with_fermi_level_in_mid_gap_eV": 0.06, "growth_for_these_energies": {"favours_the_defect": "most", "chemical_potentials_from_elements_at_0_K_eV": {"Ho": -0.66, "Sr": 0.0}, "in_equilibrium_with": ["solid Sr₄As₂O from the Materials Project", "solid Ho₂O₃ from the Materials Project", "solid Sr₅Sb₂As from the Materials Project"]}}, "structure": {"cell": {"a": 4.871, "c": 17.063}, "sites": [["Sr", "2a", 0, 0, 0], ["Sr", "2a", 0, 0, 0.3498], ["Sr", "4b", 0, 0.5, 0.1608], ["Sb", "2a", 0, 0, 0.8039], ["As", "2a", 0, 0, 0.5317], ["O", "2a", 0, 0, 0.1465]], "relaxed_in": "r²SCAN+rVV10", "starting_structure": "a calculated one, made by putting other elements into a structure from the Materials Project or the Crystallography Open Database and relaxing it with the learned potential PET-OMat"}, "ground_state": {"method": "r²SCAN+rVV10", "program": "our DFT code", "energy_above_hull_meV_per_atom": 0, "magnetic_order": "none"}, "notes_on_the_results": {"notes": ["Aligned by the mean electrostatic potential, HSE06's valence-band top lies 0.21 eV below r²SCAN+rVV10's, and its conduction-band bottom 0.09 eV above r²SCAN+rVV10's, whose gap is 1.44 eV with the supercell's settings. These values leave out spin–orbit coupling, which narrows the ground state's gap by 0.13 eV. Unless it is said below, a deep level stays put while those edges move, so its depth changes by that edge's shift.", "The formation energies and levels are from single points in our DFT code with r²SCAN+rVV10, at the same k-point, on the structures that VASP relaxed: the perfect cell's and the defect's at charges of +1, 0 and −1. The elements' energies are our DFT code's too, as the chemical potentials are. The structures, the spins, the orbitals that decide which states count and the band masses are VASP's. So are r²SCAN's own gap and band edges above. Any other structure's energy is VASP's, plus the two codes' difference at the nearest of those charges. Our DFT code holds the 4f electrons of Ho in the core too, with an f projector that was set by agreement with VASP.", "The level (+1/0) is shallow: no deeper state of its electron was found by a search that began in PBEsol, and a hydrogen-like model with a calculated band mass of 0.28 free-electron masses binds it by roughly 0.011 eV.", "At a charge of +1, it has 2 O at 2.24 Å, 2 As at 3.06 Å and 2 Sb at 3.40 Å, where Sr had 2 O at 2.45 Å, 2 As at 3.28 Å and 2 Sb at 3.45 Å.", "The 4f electrons of Ho are held in the core, so any band edge, level or trapping that they would bring is left out. At a charge of −1 the extra electrons spread widely from each of the search's usual starting structures that settled in PBEsol, whose conduction band lies too low. So three distorted starting structures were relaxed again at a k-point where that band lies 0.29 eV higher. None gave a settled structure with those electrons localised in the gap. A DX centre isn't ruled out.", "With the Fermi level at the valence-band top, the formation energy is 3.74 eV at a charge of −1. By these runs that charge is never stable, and in a larger cell the defect may not keep it.", "O₂ is taken as no richer than at 1000 K and 1 bar, and all else is at 0 K. With the Fermi level less than 0.81 eV above the valence-band top its energy is below zero, so it would form until it had pushed the Fermi level back."]}, "run_times": {"this_property": ["Our DFT code, r²SCAN single point, 2 runs (7 atoms): 9 s (75 k-points) and 14 s (243 k-points) on 4 vCPUs (AMD EPYC).", "Our DFT code, r²SCAN single point with band energies, 6 runs (7 atoms, 75 k-points): from 7 s (bands at 6 k-points) to 19 s (bands at 50 k-points) on 4 vCPUs (AMD EPYC), summing to 62 s.", "Our DFT code, HSE06 single point (7 atoms, 72 k-points): 33 s on 16 vCPUs (AMD EPYC).", "Our DFT code, r²SCAN single point with band energies (7 atoms, 147 k-points, bands at 4 k-points): 13 s on 4 vCPUs (Intel Xeon).", "Our DFT code, r²SCAN DFPT Γ-point phonons, permittivity and Born charges with their ground state (7 atoms, 72 k-points, 576-point k-mesh for the density and further k-points of its own for the field's response): 1.9 min on 16 vCPUs (Intel Xeon).", "pydefect, finite-size charge corrections, 27 runs: 2 to 5 s each on 4 vCPUs, summing to 73 s.", "Our DFT code, r²SCAN+rVV10 single point, 3 runs (56 atoms, 1 k-point): from 12 s (charged cell) to 14 s (spin-polarised) on 16 vCPUs (Intel Xeon), summing to 39 s.", "Our DFT code, r²SCAN+rVV10 single point (56 atoms, 1 k-point): 42 s on 4 vCPUs (Intel Xeon).", "Our DFT code, r²SCAN+rVV10 single point with band energies (7 atoms, 147 k-points, bands at 4 k-points): 13 s on 4 vCPUs (Intel Xeon).", "Its runs, timed or not, include those on the perfect crystal, and any on an element, but not those behind its hull of competing phases."]}}